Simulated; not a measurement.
{"formula": "VFeRuAl", "space_group": "F-43m", "property": "optical response and colour of a metal", "method": {"name": "r²SCAN", "program": "dft", "known_error": "In our tests on 21 metals, its reflectance near 633 nm missed the measured one by 4 percentage points in the median, but by 19 to 28 in copper, TiN and AuAl₂, and in an earlier test by 38 in VN."}, "notes": ["The spectrum is that of independent particles, without local fields or spin–orbit coupling. The free electrons' damping isn't calculated, but taken as 0.1 eV. The transitions between bands are smeared by 0.1 eV, and their lifetimes, which would smooth peaks and dips, are left out.", "A reflectance is a flat surface's at normal incidence, and the colour is that of its mirror reflection in daylight. They and ε are means over polarisations. The film is free-standing and has that mean ε, and the sunlight is AM1.5G. The sphere is far smaller than the wavelength, and a value for a range is a mean over photon energy.", "The remaining notes are on the crystal's structure and ground state.", "r²SCAN puts the magnetic metals Cr, Fe and Co too low in energy beside many of their compounds, so one that has been made can seem unstable, most of all where that element is among its competing phases."], "caution": "Some of these results are doubtful; see the notes after them.", "values": {"unscreened_plasma_energy_of_free_electrons_eV": null, "lowest_plasmon_eV": null, "interband_onset_eV": 0.67, "reflectance_percent": {"450 nm": 69, "550 nm": 69, "633 nm": 65, "650 nm": 64}, "permittivity_at_633_nm": {"ε1": 49, "ε2": 53}, "interband_ε2": {"0.5 eV": 0.44, "0.75 eV": 1.8, "1 eV": 6.2, "1.25 eV": 14, "1.5 eV": 24, "2 eV": 59, "3 eV": 28, "5 eV": 7.9}, "colour_CIELAB": {"L*": 86, "a*": -2, "b*": -1, "C*": 2}, "sunlight_absorbed_by_an_opaque_piece_percent": 38, "daylight_through_a_10_nm_film_percent": 5, "absorption_of_a_small_sphere_in_water_um2_per_um3": {"400 to 700 nm": 5.1, "700 to 1350 nm": 0.83}, "mean_interband_ε2_from_800_to_2500_nm": 9.1}, "structure": {"cell": {"a": 5.827}, "sites": [["V", "4a", 0, 0, 0], ["Fe", "4c", 0.25, 0.25, 0.25], ["Ru", "4d", 0.75, 0.75, 0.75], ["Al", "4b", 0.5, 0.5, 0.5]], "relaxed_in": "r²SCAN", "starting_structure": "a calculated one from the Open Quantum Materials Database"}, "ground_state": {"method": "r²SCAN", "program": "dft", "energy_above_hull_meV_per_atom": 30, "magnetic_order": "none"}, "notes_on_the_results": {"notes": ["In this method it is a semimetal, whose few free carriers depend on how the Fermi level is smeared. Their plasma energy comes out about 1.0 eV, which is too rough to count as a value, and the plasmon gets none either.", "Up to 8 eV, the mean ε₂ of the transitions between bands has a local peak of 68 at 2.2 eV. It first reaches 1 at 0.67 eV.", "The absorption of a small sphere of it in water has no strong, clear peak between 0.5 and 5 eV, but rises to 67 μm² per μm³ by 5 eV. The sphere's plasmon needs ε₁ near −3.5 and a small ε₂.", "The remaining notes are on the crystal's structure and ground state.", "The ground state's bands, in r²SCAN, touch or overlap only slightly, and that functional can close a real gap."]}, "run_times": {"this_property": ["r²SCAN single point with independent-particle optics (4 atoms, 11×11×11 k-mesh, 32 empty bands): 2.1 min on 4 vCPUs (AMD EPYC)."]}}